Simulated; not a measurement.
{"formula": "KGaSnSe4", "space_group": "I222", "property": "an insulator's band gap by Slater's half-occupation idea, a semilocal stand-in for GW", "method": {"name": "the DFT-1/2 method, starting from the crystal as relaxed in r²SCAN+rVV10", "program": "VASP 6.6.1; Quantum ESPRESSO 7.5 for the free atoms' tabulated potentials", "run_in": "PBEsol-1/2", "in_general": "Ferreira, Marques and Teles's method (2008) adds to PBEsol the change in an atom's potential on losing half an electron, cut off to give the widest gap. It is self-consistent, without spin–orbit coupling. Against Tran and Blaha's measured gaps (2017), ours average 0.3 eV too wide for 32 semiconductors (at worst 1.0), and too narrow for five wide-gap oxides (0.5), seven wide-gap halides (1.0), and copper(I) oxide and halides (0.9). Quantum ESPRESSO's atomic code gives that change in the potential, and VASP the levels. Our own scripts trim the change, add it to the PAW data, choose the shells and radii, and find the band edges.", "caveats": ["Its base functional and its rule for d shells were kept here partly because the alternatives overshot measured gaps further, and this crystal may have been among those compared.", "The real crystal is tetragonal, of the TlSe type, with Ga and Sn mixed on one site and half its K sites empty. This is an ordered model of it, in I222."]}, "caution": "Some of these results are doubtful; see the notes after them.", "values": {"band_gap_in_PBEsol-1/2_in_eV": 2.34, "excess_of_the_least_direct_gap_over_the_band_gap_in_PBEsol-1/2_in_eV": 0}, "structure": {"cell": {"a": 6.434, "b": 8.118, "c": 8.126}, "sites": [["K", "2a", 0, 0, 0], ["Ga", "2c", 0, 0, 0.5], ["Sn", "2d", 0, 0.5, 0], ["Se", "8k", 0.2368, 0.1676, 0.662]], "relaxed_in": "r²SCAN+rVV10", "starting_structure": "a guess, made by ordering the partly filled sites of an entry of the Crystallography Open Database"}, "notes_on_the_results": {"notes": ["Band gap in PBEsol-1/2, by VASP, on the structure that r²SCAN+rVV10 gave: 2.34 eV, direct, at the zone-boundary point k = (0, 0, 1). Here k is in the reciprocal axes of the conventional cell.", "In plain PBEsol, the valence top's projection on the atoms' orbitals is 95% Se p. Half an electron was taken from Se 4p.", "The radius was scanned on a coarser k-mesh, where plain PBEsol gives a gap of 1.59 eV. With Se 4p's potential cut off at 1.66, 1.94 and 2.27 Å, the gap is 2.24, 2.34 and 2.22 eV, so 1.92 Å was taken, at the peak of a curve through those.", "With the correction, the projection is 99% Se p at the valence top, and 42% Se p, 38% Sn s and 14% Ga s at the conduction bottom. Both edges have much Se p in them. The correction lowers all of a shell's orbitals alike, so the method is unreliable for such a gap.", "Band gap in r²SCAN+rVV10 itself, by our DFT code in the ground state: 1.98 eV, direct, at the zone-boundary point k = (0, 0, 1)."], "on_the_method": {"caveats": ["With the correction, the projection is 99% Se p at the valence top, and 42% Se p, 38% Sn s and 14% Ga s at the conduction bottom. Both edges have much Se p in them. The correction lowers all of a shell's orbitals alike, so the method is unreliable for such a gap."]}}, "run_times": {"this_calculation": ["VASP, PBEsol-1/2 ground state and band-edge search, with the coarser runs that choose the correction (7 atoms, 45 k-points): 91 s on 16 vCPUs (AMD EPYC)."]}}